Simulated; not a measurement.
{"formula": "AlTeSe4", "space_group": "P2/m", "property": "plasma frequency and Fermi velocity", "method": {"name": "r²SCAN+rVV10", "program": "The DFT code and BoltzTraP2 26.3.1", "known_error": "In our tests on 28 metals, its plasma frequencies missed the measured ones by 13% in the median and were mostly too high, most of all in the magnets Fe and FeSn, at 1.7 and 2.6 times the measured."}, "notes": ["BoltzTraP2 interpolated the bands from 370 irreducible k-points. The sums over the Fermi surface are at 300 K, without spin–orbit coupling. The plasma frequency is Drude's, unscreened. All electrons are taken to have one mean free path λ, which isn't calculated. Correlations that make electrons heavier are left out."], "values": {"plasma_frequency_eV": 2.91, "rms_fermi_velocity_1e5_m_per_s": 5.22, "resistivity_times_mean_free_path_1e-16_ohm_m2": 32.0, "lowest_plasma_frequency_eV": 1.82, "highest_plasma_frequency_eV": 3.6, "resistivity_times_mean_free_path_along_best_axis_1e-16_ohm_m2": 21.4, "resistivity_times_mean_free_path_along_worst_axis_1e-16_ohm_m2": 73.3}, "structure": {"cell": {"a": 6.47, "b": 3.704, "c": 6.594, "beta": 109.67}, "sites": [["Al", "1a", 0, 0, 0], ["Te", "1e", 0.5, 0.5, 0], ["Se", "2m", 0.2216, 0, 0.7417], ["Se", "2n", 0.2321, 0.5, 0.2402]], "relaxed_in": "r²SCAN+rVV10", "starting_structure": "a calculated one from the Alexandria database"}, "ground_state": {"method": "r²SCAN+rVV10", "program": "dft", "energy_above_hull_meV_per_atom": 80, "magnetic_order": "none"}, "notes_on_the_results": {"notes": ["The plasma frequency is 3.60 eV at 5° from a, 3.01 along b and 1.82 at 5° from the normal to the ab plane, with a root mean square of 2.91. On their own k-mesh, these sums have 0.29 states per eV and atom at the Fermi level.", "The resistivity times λ is 21.4 × 10⁻¹⁶ Ω m² at 4° from a, 29.9 along b and 73.3 at 4° from the normal to the ab plane, with a harmonic mean of 32.0."]}, "run_times": {"this_property": ["r²SCAN+rVV10 single point with band energies, 3 runs (6 atoms, 324 k-points): from 8 s (bands at 144 k-points) to 10 s (bands at 370 k-points) on 16 vCPUs (AMD EPYC), summing to 27 s.", "BoltzTraP2, band interpolation and Boltzmann transport, 2 runs (6 atoms, 4 bands): 4 s (144 irreducible k-points) and 4 s (370 irreducible k-points) on 4 vCPUs (AMD EPYC).", "Together these used 7.7 vCPU-minutes."]}}